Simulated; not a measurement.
{"material": "amorphous SiO₂/largely crystalline HfO₂ with an oxide layer of 50% Ge and 50% Li, at 3.6×10¹⁴ cations/cm²", "family": "thinner and thicker dipole layers between amorphous silica and largely crystalline hafnia", "design": {"dopant": "Li", "codopant": "Ge", "share": 50, "cations": 4}, "added_cations_1e14_per_cm2": {"Ge": 1.81, "Li": 1.81}, "method": "Learned potentials made this structure. NEP89 quenched the two films, and PET-MAD relaxed them, and then, with every mass set to 25 u, melted the middle of the stack at 5000 K, held it at 3200 K for 4.5 ps, cooled it to 1400 K in 9 ps and then to 100 K, and relaxed it. r²SCAN at 500 eV (PAW, Γ point, dipole correction) then relaxed it for up to 12 steps, towards 0.12 eV/Å. Atoms tagged 0 stayed where the potentials put them, and those tagged 2 moved as one body. The undoped stacks' and crystalline oxides' values were calculated beforehand in the DFT code, with the same PAW files. A threshold shift is the vacuum step of a blank, which is the same stack with a layer of HfO₂, less this stack's. The blank's layer has as many cations as this one. What HSE06 adds to the blank is taken from a blank with eight. No cell was tested for whether bonds still join the silica to the hafnia.", "check_against_measurements": "At this dose the method failed its check. With La, Al and Y, mean shifts from the blank were 0.165 V off, where predicting no shift gives 0.166, though the three came out in the measured order. From the stack with no layer, which wasn't the check's zero, they were 0.05 V off. The measured values were interpolated or scaled from other doses, and the other elements and quantities are unchecked at this one. No measured shift was compared for Ge. No measured shift was compared for Li.", "limits": "There is no silicon channel, gate metal or fixed charge, and the layer was put at the interface by hand. The potentials have no explicit long-range electrostatics. PET-MAD's energies favour large dipoles more than r²SCAN's do, so it probably exaggerates differences between layers. The slab's free faces can set its gap. The melt's height is fixed by an assumed volume for each oxide, which the added thickness mostly repeats.", "note": "This is one small glass. Its step scatters from glass to glass by 0.6 to 1.2 V, depending on the layer, so only the mean of many is a prediction. A state's shares are as the DFT code divides it among the atoms, and another division would give other shares.", "zero_of_the_shifts": "The blank only adds HfO₂ to HfO₂, which should shift nothing, yet its vacuum step lies 0.21 ± 0.05 V from that of the stack with no layer, for an unknown cause. So the zero of these shifts is unsure by about that much, and those from the blank were mostly more negative than the measured ones.", "threshold_shift_of_all_cells_V": {"mean": -0.476, "standard_error": 0.076, "cells": 126, "mean_from_the_stack_with_no_layer": -0.257}, "r2SCAN": {"vacuum_step_hafnia_less_silica_eV": 0.386, "slab_gap_eV": 3.553, "highest_filled_state_shares": {"O": 0.93, "Si": 0.0, "Hf": 0.05, "Ge": 0.0, "Li": 0.01}, "lowest_empty_state_shares": {"O": 0.53, "Si": 0.06, "Hf": 0.09, "Ge": 0.31, "Li": 0.0}, "threshold_shift_V": -1.766, "largest_force_left_eV_per_angstrom": 0.115, "dopants": {"Ge": {"effective_coordination_number": 4.69, "oxygen_bond_angstrom": 1.818, "share_of_its_oxygens_on_Si": 0.1, "share_of_its_oxygens_on_Hf": 0.9}, "Li": {"effective_coordination_number": 4.24, "oxygen_bond_angstrom": 2.053, "share_of_its_oxygens_on_Si": 0.67, "share_of_its_oxygens_on_Hf": 0.44}}, "Si_O_Si_bridges": 44, "oxygens_on_one_Si": 8, "O_O_bonds": 0}, "structure_from_the_learned_potentials": {"cell_angstrom": [10.5, 10.5, 28.0], "elements": "O O Si O O O O O O O Si O O O Si Si O O Si Si O O Si Si O O Si O Si Si O Si Si Si Si Si O Si Si O Si O Si O O O O O Si O O O O O O Si O O O O O O O Si O O Si O O O O O Hf O O Hf O O O O O Hf Hf Hf O Hf O O O O Hf O O O Hf O O Hf Hf O O O O O O O Hf O O O Hf Hf Hf O O O O O O O O Hf O O O Hf Hf Hf O Hf O Hf O O Hf O O O O Hf Hf Hf O O Ge O O O Ge O Li O Li", "tags": "010111010010110100001001011111000111000000000101000011110111110111111000211212212211112222212211112211211212211121122121221121121222211211221221111111111", "positions_angstrom": [[8.918, 8.432, 8.667], [2.818, 0.68, 12.296], [9.775, 1.052, 7.433], [7.978, 10.233, 10.44], [6.905, 9.206, 13.294], [5.452, 0.374, 11.342], [4.837, 8.443, 8.265], [0.581, 7.017, 12.549], [6.283, 1.078, 8.881], [0.777, 1.049, 6.846], [7.579, 7.845, 12.793], [5.702, 6.305, 5.836], [0.354, 0.832, 11.534], [5.134, 6.79, 10.288], [7.134, 6.383, 6.709], [1.279, 0.456, 12.848], [3.78, 4.45, 5.582], [2.109, 9.531, 5.721], [1.842, 8.138, 6.562], [5.511, 2.351, 8.235], [8.862, 7.719, 13.77], [2.535, 3.349, 7.535], [4.111, 5.93, 6.232], [7.876, 3.761, 10.738], [6.579, 3.515, 8.012], [1.023, 9.482, 13.432], [0.482, 1.625, 10.145], [6.899, 7.352, 18.17], [0.698, 7.25, 10.993], [8.896, 8.917, 10.235], [4.159, 5.885, 7.856], [8.142, 3.76, 7.734], [2.794, 3.078, 9.104], [10.199, 1.323, 15.308], [2.668, 5.336, 11.241], [0.008, 4.521, 11.181], [8.94, 2.442, 7.134], [2.239, 0.499, 6.419], [9.228, 8.556, 7.076], [8.087, 7.658, 6.307], [5.133, 6.892, 8.699], [8.111, 5.044, 6.709], [3.501, 2.99, 6.271], [4.367, 2.756, 9.304], [4.866, 2.257, 6.761], [0.157, 3.186, 10.312], [2.849, 6.98, 5.913], [6.584, 4.726, 10.9], [3.508, 9.333, 8.594], [3.264, 0.193, 7.7], [6.653, 6.576, 8.251], [2.259, 8.384, 8.131], [8.132, 7.8, 11.167], [0.006, 8.666, 10.555], [1.386, 4.66, 12.058], [3.98, 10.145, 11.701], [0.204, 7.961, 6.619], [2.612, 4.451, 9.894], [7.422, 2.228, 10.914], [6.43, 6.648, 12.668], [4.027, 9.033, 12.873], [0.818, 1.404, 14.095], [8.663, 4.085, 9.245], [6.736, 0.805, 10.443], [3.491, 9.648, 10.189], [10.347, 5.958, 10.331], [5.582, 5.86, 11.548], [1.992, 1.75, 9.577], [0.848, 5.803, 14.949], [9.102, 10.183, 6.824], [2.8, 1.732, 5.488], [9.939, 0.973, 9.053], [10.323, 8.069, 22.085], [2.057, 7.935, 15.479], [1.467, 2.795, 18.493], [6.822, 2.821, 22.087], [1.595, 5.333, 18.853], [1.575, 4.114, 22.459], [3.322, 1.346, 20.698], [9.007, 4.281, 11.817], [10.321, 9.32, 20.501], [3.322, 2.82, 22.085], [7.181, 10.072, 15.12], [1.525, 6.517, 17.092], [1.789, 8.135, 18.309], [6.863, 3.863, 18.431], [8.573, 1.675, 22.512], [3.322, 6.597, 20.7], [6.824, 6.596, 20.699], [8.571, 9.364, 22.459], [8.573, 5.484, 20.987], [8.673, 10.025, 18.793], [10.323, 6.598, 20.696], [1.571, 1.673, 22.51], [0.324, 7.786, 14.257], [10.138, 2.937, 15.742], [4.111, 5.273, 12.005], [10.264, 3.741, 18.516], [3.323, 8.07, 22.087], [5.072, 1.674, 22.511], [5.015, 5.168, 18.917], [6.68, 5.166, 16.9], [10.322, 1.347, 20.699], [6.715, 0.432, 16.997], [8.566, 5.489, 15.255], [5.073, 6.924, 22.511], [3.793, 8.966, 14.93], [6.822, 9.319, 20.503], [10.322, 4.071, 20.505], [10.142, 7.763, 17.048], [5.132, 6.502, 17.303], [0.041, 9.506, 18.134], [6.824, 8.069, 22.086], [3.294, 2.41, 16.777], [5.269, 2.696, 18.218], [5.068, 4.114, 22.46], [8.569, 4.116, 22.461], [4.905, 10.498, 18.833], [6.823, 1.347, 20.7], [8.545, 2.783, 18.309], [8.575, 6.923, 22.512], [5.072, 0.233, 20.986], [4.554, 8.075, 18.403], [1.735, 10.489, 18.878], [3.322, 4.07, 20.502], [3.279, 3.824, 18.268], [6.809, 9.358, 18.308], [1.571, 0.234, 20.984], [3.309, 5.478, 16.94], [5.072, 5.484, 20.987], [5.072, 9.364, 22.46], [8.571, 0.235, 20.986], [6.822, 4.069, 20.504], [5.117, 0.114, 15.091], [4.739, 1.051, 16.983], [1.57, 9.364, 22.458], [0.188, 0.427, 16.614], [8.571, 5.377, 18.848], [3.323, 9.318, 20.502], [10.323, 2.82, 22.087], [8.384, 6.525, 17.07], [1.572, 5.484, 20.987], [1.571, 6.924, 22.512], [3.354, 9.989, 16.848], [3.235, 9.263, 18.562], [7.72, 8.637, 16.34], [10.343, 5.166, 17.081], [8.771, 0.754, 14.819], [10.063, 4.665, 15.361], [2.262, 6.851, 10.72], [1.815, 1.314, 17.402], [4.947, 7.607, 15.59], [8.454, 6.321, 9.66]]}, "structure_after_r2SCAN": {"cell_angstrom": [10.5, 10.5, 28.0], "elements": "O O Si O O O O O O O Si O O O Si Si O O Si Si O O Si Si O O Si O Si Si O Si Si Si Si Si O Si Si O Si O Si O O O O O Si O O O O O O Si O O O O O O O Si O O Si O O O O O Hf O O Hf O O O O O Hf Hf Hf O Hf O O O O Hf O O O Hf O O Hf Hf O O O O O O O Hf O O O Hf Hf Hf O O O O O O O O Hf O O O Hf Hf Hf O Hf O Hf O O Hf O O O O Hf Hf Hf O O Ge O O O Ge O Li O Li", "tags": "010111010010110100001001011111000111000000000101000011110111110111111000211212212211112222212211112211211212211121122121221121121222211211221221111111111", "positions_angstrom": [[8.918, 8.432, 8.667], [2.851, 0.755, 12.251], [9.775, 1.052, 7.433], [7.985, 10.25, 10.415], [6.847, 9.281, 13.054], [5.44, 0.45, 11.307], [4.837, 8.443, 8.265], [0.528, 7.112, 12.508], [6.283, 1.078, 8.881], [0.777, 1.049, 6.846], [7.553, 7.896, 12.705], [5.702, 6.305, 5.836], [0.368, 0.804, 11.476], [5.131, 6.79, 10.281], [7.134, 6.383, 6.709], [1.314, 0.528, 12.791], [3.78, 4.45, 5.582], [2.109, 9.531, 5.721], [1.842, 8.138, 6.562], [5.511, 2.351, 8.235], [8.83, 7.869, 13.678], [2.535, 3.349, 7.535], [4.111, 5.93, 6.232], [7.876, 3.78, 10.739], [6.579, 3.515, 8.012], [1.076, 9.587, 13.446], [0.48, 1.642, 10.126], [6.821, 7.432, 17.844], [0.693, 7.278, 10.965], [8.909, 8.938, 10.221], [4.159, 5.885, 7.856], [8.142, 3.76, 7.734], [2.794, 3.078, 9.104], [10.125, 1.441, 15.064], [2.659, 5.354, 11.231], [0.003, 4.557, 11.15], [8.94, 2.442, 7.134], [2.239, 0.499, 6.419], [9.228, 8.556, 7.076], [8.087, 7.658, 6.307], [5.133, 6.892, 8.699], [8.111, 5.044, 6.709], [3.501, 2.99, 6.271], [4.367, 2.756, 9.304], [4.866, 2.257, 6.761], [0.165, 3.203, 10.302], [2.849, 6.98, 5.913], [6.575, 4.729, 10.885], [3.508, 9.333, 8.594], [3.264, 0.193, 7.7], [6.653, 6.576, 8.251], [2.259, 8.384, 8.131], [8.128, 7.794, 11.092], [0.022, 8.701, 10.5], [1.368, 4.699, 12.037], [3.984, 10.208, 11.637], [0.204, 7.961, 6.619], [2.616, 4.456, 9.887], [7.443, 2.242, 10.911], [6.441, 6.663, 12.633], [3.996, 9.007, 12.687], [0.813, 1.571, 13.928], [8.663, 4.085, 9.245], [6.752, 0.825, 10.439], [3.475, 9.708, 10.148], [10.345, 5.98, 10.289], [5.575, 5.863, 11.545], [1.986, 1.756, 9.554], [0.857, 5.835, 14.743], [9.102, 10.183, 6.824], [2.8, 1.732, 5.488], [9.939, 0.973, 9.053], [10.25, 8.121, 21.755], [2.104, 7.911, 15.279], [1.382, 2.863, 18.147], [6.75, 2.874, 21.757], [1.559, 5.369, 18.542], [1.503, 4.167, 22.129], [3.25, 1.398, 20.368], [9.014, 4.306, 11.801], [10.248, 9.373, 20.171], [3.25, 2.872, 21.755], [7.133, 10.206, 14.856], [1.498, 6.534, 16.832], [1.673, 8.187, 18.024], [6.79, 3.944, 18.109], [8.5, 1.728, 22.182], [3.25, 6.649, 20.37], [6.751, 6.648, 20.369], [8.499, 9.417, 22.129], [8.5, 5.536, 20.657], [8.607, 10.059, 18.464], [10.251, 6.651, 20.366], [1.499, 1.726, 22.18], [0.286, 7.9, 14.24], [10.059, 3.035, 15.545], [4.103, 5.28, 11.993], [10.174, 3.785, 18.194], [3.25, 8.123, 21.756], [5.0, 1.726, 22.181], [4.964, 5.221, 18.588], [6.635, 5.257, 16.552], [10.25, 1.4, 20.369], [6.664, 0.558, 16.702], [8.533, 5.54, 14.908], [5.001, 6.976, 22.181], [3.756, 8.998, 14.716], [6.749, 9.372, 20.173], [10.249, 4.123, 20.175], [10.115, 7.88, 16.528], [5.065, 6.557, 16.993], [-0.028, 9.56, 17.816], [6.752, 8.121, 21.756], [3.219, 2.467, 16.455], [5.2, 2.772, 17.888], [4.996, 4.167, 22.13], [8.497, 4.168, 22.131], [4.835, 10.548, 18.499], [6.75, 1.399, 20.37], [8.451, 2.845, 17.997], [8.502, 6.976, 22.182], [5.0, 0.286, 20.656], [4.42, 8.114, 18.053], [1.647, 10.556, 18.542], [3.25, 4.122, 20.171], [3.216, 3.87, 17.953], [6.746, 9.438, 17.983], [1.499, 0.287, 20.654], [3.268, 5.511, 16.626], [5.0, 5.537, 20.657], [4.999, 9.416, 22.13], [8.499, 0.288, 20.656], [6.75, 4.121, 20.173], [5.06, 0.183, 14.804], [4.664, 1.121, 16.671], [1.498, 9.417, 22.127], [0.094, 0.499, 16.325], [8.468, 5.45, 18.517], [3.25, 9.371, 20.172], [10.25, 2.872, 21.757], [8.292, 6.591, 16.727], [1.499, 5.537, 20.657], [1.499, 6.976, 22.182], [3.261, 10.062, 16.542], [3.133, 9.318, 18.252], [7.646, 8.767, 16.058], [10.233, 5.293, 16.827], [8.726, 0.893, 14.484], [10.03, 4.747, 15.108], [2.258, 6.863, 10.7], [1.739, 1.383, 17.07], [4.978, 7.676, 15.293], [8.405, 6.374, 9.676]]}, "run_times": ["melt and quench of 2 cells with the learned potential PET-MAD, 64 runs (153 atoms): 1,897 to 5,195 s each on 4 vCPUs (AMD EPYC, Intel Xeon).", "r²SCAN relaxation, 127 runs (153 atoms): 91 to 842 s each on 16 vCPUs (AMD EPYC, Intel Xeon).", "HSE06 single point, 4 runs (153 atoms): 380 to 517 s each on 16 vCPUs (AMD EPYC)."]}